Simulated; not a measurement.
{"formula": "HgGaAlSe4", "space_group": "I-4", "property": "spin–orbit splittings at the band edges", "method": {"name": "r²SCAN with spin–orbit coupling", "program": "dft", "known_error": "In our tests on 11 semiconductors with no atom heavier than tellurium, r²SCAN's split-off energies were typically 5% under the measured ones (in Carrier and Wei, arXiv:cond-mat/0403409), while its gaps are usually too narrow, and its spin splittings have had only one test against measurement (Sakano et al., arXiv:1205.3005)."}, "notes": ["The bands, and so the gap, were made self-consistent with spin–orbit coupling, with no atom moved.", "The remaining notes are on the crystal's structure and ground state.", "The gap in r²SCAN+rVV10 is typically 20 to 30% too narrow, by our tests.", "With spin–orbit coupling a gap in r²SCAN+rVV10 is usually too narrow, so it needn't be nearer the real one than the gap without."], "structure": {"cell": {"a": 5.765, "c": 10.738}, "sites": [["Hg", "2a", 0, 0, 0], ["Ga", "2b", 0, 0, 0.5], ["Al", "2c", 0, 0.5, 0.25], ["Se", "8g", 0.2248, 0.2373, 0.6404]], "relaxed_in": "r²SCAN+rVV10", "starting_structure": "a calculated one, made by putting other elements into a structure from the Materials Project or the Crystallography Open Database and relaxing it with the learned potential PET-OMat"}, "values": {"r²SCAN_gap_without_the_coupling_eV": 1.6, "r²SCAN_gap_with_the_coupling_eV": 1.48, "valence_top_at": "Γ", "conduction_bottom_at": "Γ", "valence_split_off_energy_eV": 0.37, "valence_spin_splitting_meV": 0, "valence_spin_splitting_coefficient_α_eV_Å": 0.14, "conduction_spin_splitting_meV": 0, "conduction_spin_splitting_coefficient_α_eV_Å": "under 0.05"}, "ground_state": {"method": "r²SCAN+rVV10", "program": "dft", "energy_above_hull_meV_per_atom": 1, "magnetic_order": "none"}, "notes_on_the_results": {"notes": ["Without the coupling, the valence edge at Γ has three levels within 294 meV. With it, the second pair of levels there lies 138 meV lower than the first, and the third 528 meV lower. That fits one threefold level which the crystal field has split, with a split-off energy of 372 meV, though the levels' orbitals weren't examined.", "Without the coupling, the conduction edge isn't a threefold level that lies clear of the other bands, so it gets no split-off energy.", "Spins at the valence edge: the band's two branches lie within 1 meV of each other. Near Γ they part by 2αk, with a linear coefficient α of 0.14 eV Å across [0 0 1] and next to nothing along it. The two branches carry next to no spin.", "Spins at the conduction edge: the band's two branches lie within 1 meV of each other. Near Γ they have no splitting that is linear in k, or one with a coefficient under 0.05 eV Å. The fit gives about 0.011, which is too small to be resolved here."]}, "run_times": {"this_property": ["r²SCAN single point, 2 runs (7 atoms): 19 s (4×4×4 k-mesh) and 23 s (245 k-points) on 4 vCPUs (Intel Xeon).", "r²SCAN single point with band energies, 2 runs (7 atoms, 4×4×4 k-mesh): 13 s (bands at 3 k-points) and 27 s (bands at 62 k-points) on 4 vCPUs (Intel Xeon).", "r²SCAN+SOC single point with band energies (7 atoms, 4×4×4 k-mesh, with a search for the band edges over many further k-points): 9 s on 16 vCPUs (AMD EPYC).", "Together these used 7.9 vCPU-minutes."]}}